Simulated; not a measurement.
{"formula": "SrBi", "space_group": "C2/m", "property": "orbital make-up of the electronic states", "method": {"name": "r²SCAN+rVV10, with Löwdin's projections of the states", "program": "our DFT code", "known_error": "In our tests on 61 crystals, our DFT code and VASP agreed within 0.05 eV on a centre and 1 point on a share nine times in ten, but another choice of orbitals often changes a share by 10 to 60% of itself, and typically moves a centre by 0.1 eV, or by 0.3 for an early metal's d and 0.7 for a metal's p."}, "notes": ["Our DFT code projects the states on free atoms' orbitals, made orthogonal by Löwdin's method, and our own script averages over energy, so counts and shares are approximate.", "A shell's centre is the mean energy of the middle 80% of its filled states, over all its element's atoms, and its marks are the means around their 10% and 90% points. Its count includes its share of the bonds, so a formally empty shell has one too.", "Energies are from the Fermi level, and states are counted down to −17 eV. A shell may have gaps between its marks, so its centre is a mean and needn't be a level. Weight in a distant band can pull a mark far out, and the centre too.", "Densities of states are of both spins, and are converged to about 5%, except beside narrow peaks and in dips. Those at the Fermi level are averaged over about 0.1 eV, so beside a steep edge they take in its tail.", "The rest of the states lies in shells that aren't named, such as most elements' outer s, or in no orbital, as between the atoms. Most metals' empty p shells aren't projected on, so their neighbours' counts and shares take in part of that weight.", "The empty d shell of Sr is projected on for the shares, and not for the counts.", "The d shell of Sr is wide enough to take in part of the neighbours' states, so its weight at the Fermi level can be too high.", "These states are calculated without spin–orbit coupling, which would split Bi 6p."], "structure": {"cell": {"a": 12.637, "b": 4.693, "c": 5.068, "beta": 103.38}, "sites": [["Sr", "4i", 0.125, 0, 0.268], ["Bi", "4i", 0.3967, 0, 0.2629]], "relaxed_in": "r²SCAN+rVV10", "starting_structure": "a calculated one from the Alexandria database"}, "values": {"filled_shells": {"Bi 6s": {"electrons_per_atom": 1.8, "centre_eV": -10.54, "lower_mark_eV": -11.4, "upper_mark_eV": -9.1}, "Bi 6p": {"electrons_per_atom": 4.3, "centre_eV": -1.95, "lower_mark_eV": -3.2, "upper_mark_eV": -0.7}}, "states_at_the_fermi_level_per_eV_per_atom": 0.21, "mean_states_per_eV_per_atom_in_ranges_from_the_fermi_level": {"−1.5 to 0 eV": 0.6, "−0.3 to 0 eV": 0.2, "0 to 0.3 eV": 0.23, "0 to 1.5 eV": 0.34}, "shares_at_the_fermi_level_percent": {"Bi 6p": 63, "Sr 4d": 29, "Bi 6s": 4, "the rest": 4}, "states_at_the_fermi_level_per_eV_per_atom_of_its_element": {"Sr 4d": 0.12, "Bi 6s": 0.015, "Bi 6p": 0.26}}, "ground_state": {"method": "r²SCAN+rVV10", "program": "our DFT code", "energy_above_hull_meV_per_atom": 75, "magnetic_order": "none"}, "notes_on_the_results": {"notes": ["Within 1.5 eV of the Fermi level the density of states, per eV and atom and averaged over about 0.1 eV, is highest (0.92) at −0.85 eV. Within 1.5 eV of the Fermi level it is lowest (0.20) at −0.05 eV.", "The remaining notes are on the crystal's structure and ground state.", "Another structure of this formula, one built by analogy with a form of SrAs, in space group P-62m, lies 68 meV per atom below the crystal."]}, "run_times": {"this_property": ["Our DFT code, r²SCAN+rVV10 single point with density of states, 2 runs (4 atoms, 448 k-points, 2,925-point k-mesh for the density of states): 17 to 27 s each on 16 vCPUs.", "Of these, the runs added for the analysis of the shells (methods run: r²SCAN+rVV10) used 7.2 vCPU-minutes.", "Of these, the runs added for the analysis of the Fermi level (methods run: r²SCAN+rVV10) used 4.5 vCPU-minutes.", "A calculation may also rest on runs that weren't added for it."]}}